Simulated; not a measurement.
{"formula": "RbLiCe2S4", "space_group": "Cmcm", "property": "a calculation that gave no result", "of": {"calculation": "harmonic phonons", "settings": {"functional": "r2SCAN", "listed": true}}, "method": {"name": "harmonic phonons, for the crystal as relaxed in r²SCAN+rVV10", "program": "dft"}, "notes": ["The remaining notes are on the crystal's structure and ground state.", "r²SCAN leaves the 4f electron of trivalent Ce at the Fermi level, which can make an insulator a metal. A partly filled 4f shell has several states in r²SCAN, and a calculation can end in one that is up to 0.1 eV per atom above the lowest.", "Beside the open 4f shell of trivalent Ce, Eu or Yb, the gap in r²SCAN+rVV10 usually opens at the 4f levels, and was 4 to 8 times too narrow in our tests on five oxides.", "r²SCAN+rVV10 can choose the wrong magnetic order, or give one to a crystal that really has none."], "caution": "Some of these results are doubtful; see the notes after them.", "structure": {"cell": {"a": 4.199, "b": 13.987, "c": 14.279}, "sites": [["Rb", "4c", 0, 0.1064, 0.25], ["Li", "4c", 0, 0.8331, 0.25], ["Ce", "8f", 0, 0.3665, 0.0598], ["S", "4a", 0, 0, 0], ["S", "4c", 0, 0.4205, 0.25], ["S", "8f", 0, 0.2599, 0.6092]], "relaxed_in": "r²SCAN+rVV10", "starting_structure": "a calculated one from the Alexandria database"}, "ground_state": {"method": "r²SCAN+rVV10", "program": "dft", "energy_above_hull_meV_per_atom": 0, "magnetic_order": "antiferromagnetic", "kind_of_order_is_decided_in_this_method": false}, "notes_on_the_results": {"notes": ["The spectrum isn't settled, since in the runs for the forces the crystal didn't keep the energy or the gap with which it relaxed.", "The remaining notes are on the crystal's structure and ground state.", "The magnetic order is undecided, since the states that were compared may fill their orbitals differently."]}, "run_times": {"this_calculation": ["r²SCAN+rVV10 single point (32 atoms, 96 k-points, spin-polarised): 11 min on 16 vCPUs (Intel Xeon)."]}}